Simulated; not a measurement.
{"formula": "Mn(AsF6)2", "space_group": "I-42d", "property": "effective masses", "method": {"name": "r²SCAN+U without spin–orbit coupling or phonons, as the bare bands' conductivity masses, averaged over each edge's carriers at 300 K", "program": "The DFT code and BoltzTraP2 26.3.1"}, "notes": ["A carrier's mass is the harmonic mean over directions.", "The distance to the next band is the least at one k-point, among the states within 0.1 eV of the edge.", "The moments are held in their order, which a real crystal may have lost at 300 K. Another order, even of nearly the same energy, can halve or double a heavy mass.", "Values are capped at 50 mₑ. A heavier mass is only rough, and the interpolation's noise can make it far too light.", "These masses can depend strongly on the U, and with the same U two codes differed by a quarter in one of our tests. Real carriers in such a crystal may hop as small polarons, which are left out.", "The remaining notes are on the crystal's structure and ground state.", "In our tests on five chlorides and bromides, the gap in r²SCAN with a U was up to 1.5 eV too narrow. We have tested no fluoride, whose gap may be several eV too narrow.", "r²SCAN+U can choose the wrong magnetic order, or give one to a crystal that really has none."], "caution": "Some of these results are doubtful; see the notes after them.", "structure": {"cell": {"a": 7.496, "c": 15.316}, "sites": [["Mn", "4a", 0, 0, 0], ["As", "8c", 0, 0, 0.2185], ["F", "16e", 0.0405, 0.1514, 0.8672], ["F", "16e", 0.0445, 0.1605, 0.7068], ["F", "16e", 0.0634, 0.2287, 0.2158]], "relaxed_in": "r²SCAN+U (U = 1.7 eV on Mn)", "starting_structure": "a measured one from the Crystallography Open Database"}, "values": {"electron_mass_mₑ": 0.93, "electron_masses_by_direction_mₑ": {"in the ab plane": 0.97, "along c": 0.87}, "electron_density_of_states_mass_mₑ": 0.91, "effective_density_of_conduction_states_at_300_K_per_cm3": 2.2e+19, "conduction_bottom_at": "Γ", "distance_to_the_next_conduction_band_of_its_spin_eV": 0.71, "hole_mass_mₑ": "over 50", "hole_masses_by_direction_mₑ": {"in the ab plane": "over 50", "along c": "over 50"}, "hole_density_of_states_mass_mₑ": 20, "effective_density_of_valence_states_at_300_K_per_cm3": 2.2e+21, "valence_top_at": "Γ", "distance_to_the_next_valence_band_of_its_spin_eV": 0.32}, "ground_state": {"method": "r²SCAN+U", "program": "dft", "energy_above_hull_meV_per_atom": 0, "magnetic_order": "antiferromagnetic", "kind_of_order_is_decided_in_this_method": false}, "notes_on_the_results": {"notes": ["Holes, whose edge lies at Γ: 65 mₑ in the ab plane and 48000 along c, with a harmonic mean of 98. Their density-of-states mass, with all bands and valleys, is 19.5 mₑ. At the edge's own wavevector, the next band of its spin lies 0.36 eV lower. Among the states within 0.1 eV of the edge, that vertical distance falls to about 0.32 eV.", "The remaining notes are on the crystal's structure and ground state.", "The magnetic order is undecided, since the lowest states are too close to rank with confidence.", "The gap depends on the order: in r²SCAN+U and on the same k-points, another state, with a net moment of 5.0 μB per formula unit, has a gap that is 0.16 eV narrower."], "on_the_method": {"known_error": "We have no test on magnets or on bands as narrow as its holes', whose masses depend strongly on the functional and the U, and whose real carriers often hop as small polarons."}}, "run_times": {"this_property": ["r²SCAN+U single point with band energies, 5 runs (30 atoms, 5×5×5 k-mesh, spin-polarised): from 33 s (bands at 26 k-points) to 2.9 min (bands at 320 k-points) on 16 vCPUs (AMD EPYC), summing to 8.3 min.", "BoltzTraP2, band interpolation and Boltzmann transport (30 atoms, 8 bands, 139 irreducible k-points): 4 s on 4 vCPUs (Intel Xeon).", "Together these used 2.2 vCPU-hours."]}}